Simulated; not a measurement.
{"material": "LaB₆ on O-terminated diamond(111)", "family": "contacts to diamond", "design": {"semiconductor": "diamond", "face": "(111)", "contact": "LaB6", "termination": "O"}, "name": "LaB₆ on O-terminated diamond(111)", "semiconductor": "diamond", "semiconductor_face": "(111)", "contact": "LaB6", "contact_structure": "relaxed from COD 2104747", "contact_space_group": "Pm-3m", "spin": "none, so any magnetic order is left out", "terminating_element": "O", "segregated_element": null, "method": "Periodic cells of alternating semiconductor and contact, each with two interfaces and its own orientation of the contact, which takes the strain. The learned potential PET-MAD chose each cell's endings and arrangement. Our DFT code then relaxed all but the semiconductor's middle in r²SCAN (PAW, 480 eV). A barrier joins r²SCAN's Fermi level to the bulk's HSE06 band edges through the electrostatic potential in that middle, with spin–orbit coupling in the valence edge. It and the interface energy are means of the cell's two interfaces. The interface energy is against the bulk semiconductor and the strained contact, whose strain energy is the learned potential's, at the chemical potentials given, which are in the middle of any range that is left free, and against the pure element for any added atoms. That with no reservoir has each cell at the potentials that favour it least, of those that the two crystals allow. A relaxation has settled once its forces are under 0.12 eV/Å and the next step promises under 0.03 eV, or once they are under 0.35 eV/Å and two steps have gained under 0.03 eV.", "check_against_measurements": {"summary": "This method failed its comparison with measurements on such contacts. Against published hole barriers of 38 contacts on bare or terminated diamond, it was 0.62 eV off (root mean square), and 0.31 eV too high on average. The difference between two contacts or terminations was 0.66 eV off, which ties with the 0.67 eV of predicting none. Compounds and interface energies are unchecked. That comparison came before terminated faces were made to keep their order, and a rerun of most of those cases was no better. The calculated gap is 5.30 eV, against a measured 5.47 (as quoted by Baumann and Nemanich, Journal of Applied Physics 83, 2072, 1998). So these values are this method's, and aren't known to be a real contact's.", "properties": {}}, "notes": ["with one cell, the barrier is that of the arrangement found, and another search could give a different one", "the interface energy includes the added atoms' binding, against their own gas or crystal, so it can be negative", "every interface is clean and at 0 K; the search lets the outer 3 to 4 Å of each crystal mix, which for a reactive metal can take up most or all of the contact, as that may be only 11 Å thick", "the search is short and can miss the lowest arrangement, and the barriers have no image lowering or band bending", "the k-mesh is shifted to leave out the zone's centre, so states at a band's very edge aren't sampled; a negative barrier means that the Fermi level lies in the band, and its size is rough", "VASP supplied the band edges' small steps from the k-mesh to the true extrema, and the spin–orbit shift", "each face has one terminating atom for each of its outer atoms, and the search favoured arrangements that keep that layer on it under the contact"], "electron_barrier_eV": 2.71, "hole_barrier_eV": 2.58, "hse06_band_gap_eV": 5.3, "interface_energy_J_per_m2": -6.52, "interface_energy_with_no_reservoir_J_per_m2": -5.88, "values_are": "means over the cells", "cells_without_a_result": 0, "barrier_standard_error_eV": 0.52, "barrier_standard_error_is": "from the 0.52 eV by which such a contact's cells usually scatter", "chemical_potentials_against_the_elements_eV": {"C": 0.0, "La": -2.2, "B": -0.37}, "cells": [{"contact_face": "(100)", "contact_strains_percent": [5.0, 1.1], "area_angstrom2": 54.9, "formula": "C220B60La12O20", "electron_barrier_eV": 2.71, "hole_barrier_eV": 2.58, "interface_energy_J_per_m2": -6.52, "k_mesh": [6, 2, 1], "largest_force_eV_per_angstrom": 0.211, "relaxation_settled": true, "thickest_mixed_layer_angstrom": 0.0, "contact_atoms": 72, "contact_atoms_over_3.6_angstrom_from_the_semiconductors": 60, "structure_from_the_learned_potential": {"lattice_angstrom": [[0.0, 4.361, 0.0], [-12.589, 0.0, 0.0], [-5.042, -0.893, 39.464]], "species": ["B", "B", "B", "B", "B", "B", "B", "B", "B", "B", "B", "B", "B", "B", "B", "La", "La", "La", "B", "B", "B", "O", "O", "O", "O", "O", "O", "O", "O", "O", "O", "C", "C", "C", "C", "C", "C", "C", "C", "C", "C", "C", "C", "C", "C", "C", "C", "C", "C", "C", "C", "C", "C", "C", "C", "C", "C", "C", "C", "C", "C", "C", "C", "C", "C", "C", "C", "C", "C", "C", "C", "C", "C", "C", "C", "C", "C", "C", "C", "C", "C", "C", "C", "C", "C", "C", "C", "C", "C", "C", "C", "C", "C", "C", "C", "C", "C", "C", "C", "C", "C", "C", "C", "C", "C", "C", "C", "C", "C", "C", "C", "C", "C", "C", "C", "C", "C", "C", "C", "C", "C", "C", "C", "C", "C", "C", "C", "C", "C", "C", "C", "C", "C", "C", "C", "C", "C", "C", "C", "C", "C", "C", "C", "C", "C", "C", "C", "C", "C", "C", "C", "C", "C", "C", "C", "C", "C", "C", "C", "C", "C", "C", "C", "C", "C", "C", "C", "C", "C", "C", "C", "C", "C", "C", "C", "C", "C", "C", "C", "C", "C", "C", "C", "C", "C", "C", "C", "C", "C", "C", "C", "C", "C", "C", "C", "C", "C", "C", "C", "C", "C", "C", "C", "C", "C", "C", "C", "C", "C", "C", "C", "C", "C", "C", "C", "C", "C", "C", "C", "C", "C", "C", "C", "C", "C", "C", "C", "C", "C", "C", "C", "C", "C", "C", "C", "C", "C", "C", "C", "C", "C", "C", "C", "C", "C", "C", "C", "C", "C", "C", "C", "O", "O", "O", "O", "O", "O", "O", "O", "O", "O", "B", "B", "B", "La", "La", "La", "B", "B", "B", "B", "B", "B", "B", "B", "B", "B", "B", "B", "B", "B", "B", "B", "B", "B", "La", "La", "La", "B", "B", "B", "B", "B", "B", "B", "B", "B", "B", "B", "B", "B", "B", "B", "B", "B", "B", "La", "La", "La", "B", "B", "B"], "cartesian_positions_angstrom": [[0.002, 2.005, -15.636], [-2.927, 3.362, -15.619], [-9.657, 3.362, -15.622], [-11.35, 3.313, -15.608], [-1.235, 3.313, -15.609], [-4.174, 0.3, -15.593], [-8.41, 0.299, -15.594], [-4.178, 2.105, -15.56], [-8.405, 2.105, -15.559], [0.003, 0.204, -15.584], [-7.165, 3.366, -15.508], [-5.42, 3.367, -15.511], [-12.585, 3.185, -14.343], [-4.066, 3.443, -14.314], [-8.517, 3.443, -14.315], [-2.09, 1.191, -13.766], [-10.491, 1.195, -13.765], [-6.288, 1.091, -13.606], [0.002, 3.018, -12.503], [-3.894, 3.544, -12.479], [-8.69, 3.54, -12.482], [-0.002, 4.344, -11.973], [-2.648, 4.277, -11.952], [-9.938, 4.272, -11.956], [-8.82, 2.211, -11.946], [-3.767, 2.213, -11.943], [-1.163, 2.282, -11.943], [-11.424, 2.282, -11.942], [-4.989, 4.295, -11.919], [-7.596, 4.289, -11.922], [-6.292, 2.207, -11.864], [-12.589, 0.003, -10.546], [-10.043, 4.345, -10.538], [-2.54, 4.35, -10.533], [-1.241, 2.202, -10.526], [-11.34, 2.198, -10.524], [-8.811, 2.183, -10.518], [-3.773, 2.176, -10.514], [-6.297, 2.183, -10.507], [-5.03, 4.344, -10.507], [-7.552, 4.354, -10.508], [-1.261, 0.732, -10.057], [-11.322, 0.725, -10.06], [-8.807, 0.728, -10.011], [-10.069, 2.903, -10.005], [-3.78, 0.723, -10.011], [-6.288, 0.719, -10.019], [-2.515, 2.906, -10.007], [-12.583, 2.92, -9.984], [-5.032, 2.9, -9.984], [-7.557, 2.908, -9.987], [-1.26, 0.728, -8.491], [-11.325, 0.73, -8.493], [-8.81, 0.734, -8.47], [-3.776, 0.728, -8.472], [-10.069, 2.905, -8.464], [0.001, 2.918, -8.463], [-2.514, 2.902, -8.462], [-6.294, 0.715, -8.471], [-7.561, 2.904, -8.457], [-5.027, 2.903, -8.453], [-12.586, 1.455, -7.97], [-10.071, 1.45, -7.96], [-11.324, 3.641, -7.961], [-2.516, 1.446, -7.957], [-1.26, 3.641, -7.954], [-8.814, 3.642, -7.952], [-5.034, 1.445, -7.954], [-3.77, 3.638, -7.951], [-7.55, 1.449, -7.95], [-6.296, 3.627, -7.946], [-12.588, 1.453, -6.423], [-10.073, 1.458, -6.423], [-11.327, 3.637, -6.42], [-8.813, 3.634, -6.417], [-1.258, 3.636, -6.417], [-2.517, 1.456, -6.416], [-3.774, 3.635, -6.415], [-5.032, 1.451, -6.419], [-7.552, 1.451, -6.412], [-6.291, 3.63, -6.41], [-11.329, 2.181, -5.907], [-1.258, 2.181, -5.905], [-3.776, 2.182, -5.903], [0.002, 0.001, -5.907], [-8.814, 2.18, -5.905], [-6.29, 2.175, -5.9], [-10.07, 0.005, -5.906], [-2.514, 4.362, -5.907], [-7.553, -0.003, -5.901], [-5.033, 4.361, -5.898], [-11.331, 2.18, -4.364], [-0.003, 0.0, -4.364], [-1.26, 2.179, -4.36], [-6.292, 2.179, -4.36], [-7.551, 4.36, -4.36], [-3.774, 2.182, -4.362], [-8.814, 2.177, -4.364], [-2.515, 0.001, -4.367], [-10.072, 4.363, -4.364], [-5.033, -0.002, -4.359], [-3.773, 0.727, -3.85], [-5.034, 2.907, -3.848], [-1.26, 0.726, -3.848], [-2.517, 2.91, -3.851], [-11.332, 0.725, -3.851], [-0.0, 2.906, -3.851], [-8.812, 0.725, -3.848], [-10.072, 2.908, -3.853], [-6.292, 0.726, -3.849], [-7.552, 2.903, -3.85], [-3.777, 0.727, -2.313], [-5.036, 2.907, -2.313], [-1.259, 0.727, -2.313], [-2.518, 2.907, -2.313], [-11.33, 0.727, -2.313], [0.0, 2.907, -2.313], [-8.812, 0.727, -2.313], [-10.071, 2.907, -2.313], [-6.294, 0.727, -2.313], [-7.553, 2.907, -2.313], [-2.518, 1.454, -1.799], [-3.777, 3.634, -1.799], [0.0, 1.454, -1.799], [-1.259, 3.634, -1.799], [-10.071, 1.454, -1.799], [-11.33, 3.634, -1.799], [-7.553, 1.454, -1.799], [-8.812, 3.634, -1.799], [-5.036, 1.454, -1.799], [-6.294, 3.634, -1.799], [-2.518, 1.454, -0.257], [-3.777, 3.634, -0.257], [0.0, 1.454, -0.257], [-1.259, 3.634, -0.257], [-10.071, 1.454, -0.257], [-11.33, 3.634, -0.257], [-7.553, 1.454, -0.257], [-8.812, 3.634, -0.257], [-5.036, 1.454, -0.257], [-6.294, 3.634, -0.257], [-1.259, 2.18, 0.257], [-2.518, 4.361, 0.257], [-11.33, 2.18, 0.257], [0.0, 4.361, 0.257], [-8.812, 2.18, 0.257], [-10.071, 4.361, 0.257], [-6.294, 2.18, 0.257], [-7.553, 4.361, 0.257], [-3.777, 2.18, 0.257], [-5.036, 4.361, 0.257], [-1.259, 2.18, 1.799], [-2.518, 4.361, 1.799], [-11.33, 2.18, 1.799], [0.0, 4.361, 1.799], [-8.812, 2.18, 1.799], [-10.071, 4.361, 1.799], [-6.294, 2.18, 1.799], [-7.553, 4.361, 1.799], [-3.777, 2.18, 1.799], [-5.036, 4.361, 1.799], [0.0, 2.907, 2.313], [-1.259, 0.727, 2.313], [-10.071, 2.907, 2.313], [-11.33, 0.727, 2.313], [-7.553, 2.907, 2.313], [-8.812, 0.727, 2.313], [-5.036, 2.907, 2.313], [-6.294, 0.727, 2.313], [-2.518, 2.907, 2.313], [-3.777, 0.727, 2.313], [0.001, 2.907, 3.846], [-1.26, 0.726, 3.853], [-10.07, 2.907, 3.851], [-11.331, 0.728, 3.847], [-7.552, 2.905, 3.851], [-8.811, 0.726, 3.85], [-5.035, 2.905, 3.853], [-6.294, 0.727, 3.851], [-2.516, 2.903, 3.852], [-3.776, 0.723, 3.851], [-6.294, 3.634, 4.366], [-10.071, 1.453, 4.363], [-12.589, 1.456, 4.362], [-8.81, 3.633, 4.362], [-5.033, 1.45, 4.366], [-11.33, 3.636, 4.36], [-7.551, 1.452, 4.364], [-3.775, 3.631, 4.366], [-1.257, 3.632, 4.362], [-2.52, 1.45, 4.364], [-10.076, 1.455, 5.903], [-0.002, 1.452, 5.899], [-11.331, 3.633, 5.899], [-6.289, 3.633, 5.911], [-8.814, 3.632, 5.904], [-7.548, 1.452, 5.904], [-5.036, 1.445, 5.91], [-1.261, 3.634, 5.903], [-2.518, 1.448, 5.905], [-3.777, 3.626, 5.907], [-8.81, 2.175, 6.415], [-1.26, 2.181, 6.413], [-11.336, 2.182, 6.414], [-10.074, 0.001, 6.414], [-6.292, 2.177, 6.422], [-12.588, 4.36, 6.41], [-7.552, 4.359, 6.416], [-3.775, 2.173, 6.423], [-2.522, 4.355, 6.419], [-5.03, -0.005, 6.428], [-8.806, 2.174, 7.952], [-1.268, 2.179, 7.949], [-11.325, 2.185, 7.947], [-10.071, 0.001, 7.95], [-0.004, -0.003, 7.947], [-6.294, 2.176, 7.96], [-7.548, -0.004, 7.956], [-3.78, 2.166, 7.962], [-2.521, 0.001, 7.959], [-5.04, 4.357, 7.971], [-0.006, 2.903, 8.455], [-7.55, 2.906, 8.471], [-10.061, 2.908, 8.458], [-2.526, 2.907, 8.467], [-5.034, 2.899, 8.468], [-8.809, 0.717, 8.467], [-11.332, 0.734, 8.464], [-1.26, 0.724, 8.47], [-6.299, 0.726, 8.49], [-3.777, 0.718, 8.49], [-0.001, 2.906, 9.984], [-5.035, 2.894, 9.991], [-10.065, 2.908, 9.987], [-7.55, 2.903, 10.013], [-2.518, 2.903, 10.01], [-8.816, 0.719, 10.012], [-1.25, 0.724, 10.015], [-11.329, 0.728, 10.016], [-6.298, 0.719, 10.059], [-3.771, 0.719, 10.056], [-10.067, 1.463, 10.51], [-11.329, 3.624, 10.508], [0.002, 1.463, 10.514], [-1.258, 3.628, 10.519], [-3.787, 3.613, 10.526], [-8.808, 3.628, 10.524], [-6.28, 3.613, 10.527], [-7.578, 1.46, 10.535], [-2.492, 1.459, 10.536], [-5.032, 1.446, 10.544], [-11.335, 3.612, 11.866], [-10.024, 1.509, 11.925], [-0.048, 1.512, 11.928], [-6.198, 3.539, 11.943], [-3.88, 3.532, 11.944], [-8.803, 3.594, 11.953], [-1.263, 3.598, 11.948], [-7.685, 1.526, 11.955], [-2.389, 1.529, 11.956], [-5.04, 1.46, 11.974], [-8.93, 2.262, 12.478], [-1.144, 2.264, 12.477], [-5.041, 2.789, 12.501], [-11.329, 0.349, 13.613], [-7.126, 0.256, 13.775], [-2.944, 0.252, 13.772], [-9.106, 2.366, 14.314], [-0.964, 2.365, 14.314], [-5.034, 2.623, 14.344], [-10.459, 2.44, 15.514], [-12.205, 2.44, 15.518], [-9.218, 3.704, 15.566], [-0.855, 3.704, 15.565], [-5.037, 1.246, 15.592], [-6.273, 2.497, 15.612], [-3.801, 2.496, 15.615], [-9.213, 1.15, 15.6], [-0.862, 1.15, 15.6], [-2.108, 2.446, 15.623], [-7.967, 2.446, 15.626], [-5.036, 3.805, 15.64], [-5.038, 2.497, 16.842], [-0.824, 2.441, 16.815], [-9.252, 2.441, 16.815], [-2.92, 0.251, 17.702], [-11.325, 0.244, 17.658], [-7.14, 0.254, 17.703], [-5.036, 2.461, 18.503], [-0.821, 2.456, 18.493], [-9.252, 2.456, 18.493], [-6.288, 2.456, 19.733], [-2.078, 2.455, 19.733], [-10.487, 2.456, 19.733], [-5.036, 3.743, 19.737], [-0.83, 3.742, 19.732], [-9.244, 3.743, 19.732], [-3.786, 2.455, 19.736], [-12.176, 2.456, 19.736], [-7.996, 2.455, 19.736], [-5.037, 1.174, 19.732], [-0.83, 1.173, 19.738], [-9.244, 1.173, 19.738], [-5.037, 2.454, 20.965], [-0.821, 2.457, 20.976], [-9.254, 2.457, 20.976], [-2.924, 0.25, 21.78], [-11.326, 0.252, 21.822], [-7.136, 0.246, 21.781], [-5.038, 2.42, 22.626], [-0.824, 2.473, 22.655], [-9.253, 2.473, 22.655]]}, "structure_relaxed_in_r2scan": {"lattice_angstrom": [[0.0, 4.361, 0.0], [-12.589, 0.0, 0.0], [-5.036, -0.893, 39.493]], "species": ["B", "B", "B", "B", "B", "B", "B", "B", "B", "B", "B", "B", "B", "B", "B", "La", "La", "La", "B", "B", "B", "O", "O", "O", "O", "O", "O", "O", "O", "O", "O", "C", "C", "C", "C", "C", "C", "C", "C", "C", "C", "C", "C", "C", "C", "C", "C", "C", "C", "C", "C", "C", "C", "C", "C", "C", "C", "C", "C", "C", "C", "C", "C", "C", "C", "C", "C", "C", "C", "C", "C", "C", "C", "C", "C", "C", "C", "C", "C", "C", "C", "C", "C", "C", "C", "C", "C", "C", "C", "C", "C", "C", "C", "C", "C", "C", "C", "C", "C", "C", "C", "C", "C", "C", "C", "C", "C", "C", "C", "C", "C", "C", "C", "C", "C", "C", "C", "C", "C", "C", "C", "C", "C", "C", "C", "C", "C", "C", "C", "C", "C", "C", "C", "C", "C", "C", "C", "C", "C", "C", "C", "C", "C", "C", "C", "C", "C", "C", "C", "C", "C", "C", "C", "C", "C", "C", "C", "C", "C", "C", "C", "C", "C", "C", "C", "C", "C", "C", "C", "C", "C", "C", "C", "C", "C", "C", "C", "C", "C", "C", "C", "C", "C", "C", "C", "C", "C", "C", "C", "C", "C", "C", "C", "C", "C", "C", "C", "C", "C", "C", "C", "C", "C", "C", "C", "C", "C", "C", "C", "C", "C", "C", "C", "C", "C", "C", "C", "C", "C", "C", "C", "C", "C", "C", "C", "C", "C", "C", "C", "C", "C", "C", "C", "C", "C", "C", "C", "C", "C", "C", "C", "C", "C", "C", "C", "C", "C", "C", "C", "C", "C", "O", "O", "O", "O", "O", "O", "O", "O", "O", "O", "B", "B", "B", "La", "La", "La", "B", "B", "B", "B", "B", "B", "B", "B", "B", "B", "B", "B", "B", "B", "B", "B", "B", "B", "La", "La", "La", "B", "B", "B", "B", "B", "B", "B", "B", "B", "B", "B", "B", "B", "B", "B", "B", "B", "B", "La", "La", "La", "B", "B", "B"], "cartesian_positions_angstrom": [[0.001, 2.003, -15.648], [-2.926, 3.366, -15.631], [-9.66, 3.366, -15.632], [-11.338, 3.32, -15.62], [-1.248, 3.32, -15.62], [-4.181, 0.311, -15.602], [-8.406, 0.311, -15.602], [-4.186, 2.092, -15.575], [-8.401, 2.092, -15.575], [0.001, 0.232, -15.604], [-7.148, 3.37, -15.53], [-5.439, 3.37, -15.53], [-12.588, 3.2, -14.336], [-4.089, 3.44, -14.308], [-8.498, 3.44, -14.309], [-2.085, 1.19, -13.796], [-10.5, 1.191, -13.796], [-6.293, 1.107, -13.648], [0.001, 3.022, -12.522], [-3.901, 3.549, -12.499], [-8.687, 3.549, -12.5], [0.001, 4.349, -11.979], [-2.652, 4.283, -11.956], [-9.936, 4.283, -11.957], [-8.818, 2.217, -11.956], [-3.77, 2.216, -11.957], [-1.159, 2.279, -11.944], [-11.428, 2.279, -11.944], [-4.996, 4.298, -11.927], [-7.591, 4.297, -11.927], [-6.294, 2.183, -11.864], [-12.589, 0.007, -10.555], [-10.04, 4.352, -10.547], [-2.546, 4.35, -10.547], [-1.246, 2.199, -10.535], [-11.345, 2.2, -10.535], [-8.812, 2.18, -10.534], [-3.778, 2.181, -10.535], [-6.292, 2.174, -10.522], [-5.036, 4.35, -10.52], [-7.554, 4.347, -10.52], [-1.265, 0.729, -10.063], [-11.323, 0.73, -10.066], [-8.804, 0.73, -10.017], [-10.072, 2.907, -10.022], [-3.782, 0.73, -10.019], [-6.296, 0.715, -10.018], [-2.518, 2.906, -10.019], [-12.59, 2.919, -9.998], [-5.034, 2.903, -9.997], [-7.553, 2.899, -9.998], [-1.263, 0.728, -8.496], [-11.325, 0.728, -8.498], [-8.81, 0.73, -8.474], [-3.777, 0.728, -8.477], [-10.072, 2.907, -8.48], [0.001, 2.917, -8.473], [-2.518, 2.906, -8.477], [-6.292, 0.715, -8.472], [-7.556, 2.903, -8.468], [-5.031, 2.903, -8.468], [-12.588, 1.456, -7.98], [-10.071, 1.454, -7.968], [-11.326, 3.638, -7.965], [-2.518, 1.453, -7.968], [-1.262, 3.637, -7.968], [-8.813, 3.634, -7.96], [-5.034, 1.451, -7.958], [-3.775, 3.634, -7.96], [-7.55, 1.45, -7.96], [-6.293, 3.627, -7.955], [-12.59, 1.452, -6.43], [-10.074, 1.449, -6.425], [-11.33, 3.636, -6.423], [-8.813, 3.634, -6.421], [-1.257, 3.635, -6.426], [-2.516, 1.45, -6.426], [-3.774, 3.634, -6.421], [-5.034, 1.448, -6.419], [-7.553, 1.449, -6.42], [-6.294, 3.632, -6.417], [-11.331, 2.179, -5.915], [-1.26, 2.179, -5.913], [-3.774, 2.179, -5.911], [0.0, 0.0, -5.911], [-8.814, 2.178, -5.912], [-6.294, 2.177, -5.908], [-10.071, -0.003, -5.906], [-2.514, 4.358, -5.909], [-7.554, -0.003, -5.903], [-5.034, 4.357, -5.904], [-11.33, 2.182, -4.371], [0.001, 0.0, -4.368], [-1.258, 2.179, -4.369], [-6.295, 2.178, -4.368], [-7.554, 4.359, -4.364], [-3.776, 2.176, -4.369], [-8.812, 2.177, -4.37], [-2.516, -0.001, -4.368], [-10.073, 4.359, -4.366], [-5.036, -0.003, -4.364], [-3.776, 0.723, -3.854], [-5.035, 2.903, -3.854], [-1.258, 0.725, -3.855], [-2.518, 2.905, -3.856], [-11.33, 0.728, -3.855], [0.0, 2.906, -3.856], [-8.814, 0.724, -3.853], [-10.069, 2.904, -3.855], [-6.294, 0.726, -3.853], [-7.554, 2.904, -3.854], [-3.777, 0.727, -2.313], [-5.036, 2.907, -2.313], [-1.259, 0.727, -2.313], [-2.518, 2.907, -2.313], [-11.33, 0.727, -2.313], [0.0, 2.907, -2.313], [-8.812, 0.727, -2.313], [-10.071, 2.907, -2.313], [-6.294, 0.727, -2.313], [-7.553, 2.907, -2.313], [-2.518, 1.454, -1.799], [-3.777, 3.634, -1.799], [0.0, 1.454, -1.799], [-1.259, 3.634, -1.799], [-10.071, 1.454, -1.799], [-11.33, 3.634, -1.799], [-7.553, 1.454, -1.799], [-8.812, 3.634, -1.799], [-5.036, 1.454, -1.799], [-6.294, 3.634, -1.799], [-2.518, 1.454, -0.257], [-3.777, 3.634, -0.257], [0.0, 1.454, -0.257], [-1.259, 3.634, -0.257], [-10.071, 1.454, -0.257], [-11.33, 3.634, -0.257], [-7.553, 1.454, -0.257], [-8.812, 3.634, -0.257], [-5.036, 1.454, -0.257], [-6.294, 3.634, -0.257], [-1.259, 2.18, 0.257], [-2.518, 4.361, 0.257], [-11.33, 2.18, 0.257], [0.0, 4.361, 0.257], [-8.812, 2.18, 0.257], [-10.071, 4.361, 0.257], [-6.294, 2.18, 0.257], [-7.553, 4.361, 0.257], [-3.777, 2.18, 0.257], [-5.036, 4.361, 0.257], [-1.259, 2.18, 1.799], [-2.518, 4.361, 1.799], [-11.33, 2.18, 1.799], [0.0, 4.361, 1.799], [-8.812, 2.18, 1.799], [-10.071, 4.361, 1.799], [-6.294, 2.18, 1.799], [-7.553, 4.361, 1.799], [-3.777, 2.18, 1.799], [-5.036, 4.361, 1.799], [0.0, 2.907, 2.313], [-1.259, 0.727, 2.313], [-10.071, 2.907, 2.313], [-11.33, 0.727, 2.313], [-7.553, 2.907, 2.313], [-8.812, 0.727, 2.313], [-5.036, 2.907, 2.313], [-6.294, 0.727, 2.313], [-2.518, 2.907, 2.313], [-3.777, 0.727, 2.313], [0.001, 2.906, 3.853], [-1.26, 0.728, 3.854], [-10.068, 2.909, 3.854], [-11.328, 0.727, 3.853], [-7.55, 2.907, 3.855], [-8.811, 0.726, 3.853], [-5.032, 2.906, 3.856], [-6.291, 0.724, 3.855], [-2.515, 2.907, 3.856], [-3.776, 0.725, 3.854], [-6.29, 3.632, 4.371], [-10.069, 1.455, 4.366], [-12.588, 1.452, 4.366], [-8.808, 3.635, 4.369], [-5.033, 1.452, 4.37], [-11.329, 3.634, 4.367], [-7.551, 1.452, 4.364], [-3.775, 3.633, 4.37], [-1.257, 3.635, 4.37], [-2.52, 1.453, 4.369], [-10.068, 1.458, 5.905], [0.0, 1.453, 5.906], [-11.326, 3.636, 5.907], [-6.292, 3.635, 5.915], [-8.812, 3.634, 5.911], [-7.549, 1.45, 5.905], [-5.037, 1.452, 5.913], [-1.26, 3.634, 5.912], [-2.519, 1.455, 5.91], [-3.774, 3.634, 5.914], [-8.806, 2.178, 6.421], [-1.26, 2.179, 6.421], [-11.329, 2.181, 6.418], [-10.07, 0.006, 6.421], [-6.295, 2.179, 6.427], [-12.586, 4.362, 6.42], [-7.552, 4.36, 6.427], [-3.778, 2.178, 6.426], [-2.518, 4.363, 6.427], [-5.033, 0.0, 6.432], [-8.815, 2.18, 7.961], [-1.259, 2.18, 7.961], [-11.327, 2.187, 7.955], [-10.076, 0.006, 7.96], [-0.001, -0.001, 7.958], [-6.296, 2.18, 7.969], [-7.557, -0.002, 7.971], [-3.774, 2.176, 7.968], [-2.515, 0.002, 7.97], [-5.04, 4.361, 7.98], [-0.001, 2.908, 8.47], [-7.555, 2.905, 8.478], [-10.068, 2.915, 8.472], [-2.518, 2.909, 8.478], [-5.034, 2.9, 8.474], [-8.816, 0.725, 8.478], [-11.335, 0.738, 8.477], [-1.255, 0.725, 8.48], [-6.304, 0.728, 8.496], [-3.774, 0.723, 8.496], [-0.002, 2.913, 10.0], [-5.036, 2.896, 9.999], [-10.07, 2.916, 10.001], [-7.551, 2.91, 10.019], [-2.518, 2.909, 10.02], [-8.817, 0.726, 10.021], [-1.253, 0.727, 10.023], [-11.33, 0.741, 10.023], [-6.3, 0.724, 10.064], [-3.771, 0.723, 10.064], [-10.069, 1.469, 10.523], [-11.331, 3.641, 10.524], [-0.0, 1.468, 10.524], [-1.258, 3.636, 10.535], [-3.791, 3.614, 10.537], [-8.811, 3.635, 10.536], [-6.28, 3.616, 10.538], [-7.58, 1.466, 10.549], [-2.491, 1.465, 10.55], [-5.035, 1.447, 10.556], [-11.331, 3.632, 11.866], [-10.034, 1.516, 11.93], [-0.038, 1.517, 11.931], [-6.195, 3.535, 11.947], [-3.875, 3.534, 11.946], [-8.805, 3.598, 11.958], [-1.266, 3.6, 11.957], [-7.686, 1.533, 11.959], [-2.385, 1.532, 11.959], [-5.035, 1.464, 11.981], [-8.937, 2.265, 12.5], [-1.135, 2.266, 12.5], [-5.035, 2.791, 12.523], [-11.329, 0.345, 13.65], [-7.121, 0.263, 13.798], [-2.948, 0.262, 13.798], [-9.125, 2.375, 14.31], [-0.945, 2.374, 14.31], [-5.035, 2.614, 14.337], [-10.475, 2.444, 15.532], [-12.184, 2.444, 15.532], [-9.222, 3.723, 15.576], [-0.848, 3.722, 15.576], [-5.035, 1.222, 15.606], [-6.284, 2.495, 15.622], [-3.786, 2.495, 15.622], [-9.217, 1.142, 15.604], [-0.854, 1.142, 15.604], [-2.108, 2.448, 15.633], [-7.963, 2.448, 15.633], [-5.035, 3.811, 15.65], [-5.035, 2.497, 16.862], [-0.823, 2.443, 16.837], [-9.247, 2.443, 16.837], [-2.936, 0.29, 17.704], [-11.33, 0.274, 17.672], [-7.135, 0.29, 17.704], [-5.035, 2.461, 18.507], [-0.823, 2.462, 18.497], [-9.248, 2.462, 18.497], [-6.293, 2.461, 19.748], [-2.088, 2.461, 19.748], [-10.491, 2.461, 19.748], [-5.035, 3.758, 19.751], [-0.83, 3.758, 19.746], [-9.24, 3.758, 19.746], [-3.777, 2.461, 19.748], [-12.168, 2.461, 19.748], [-7.983, 2.461, 19.748], [-5.035, 1.165, 19.744], [-0.83, 1.164, 19.749], [-9.24, 1.164, 19.749], [-5.035, 2.461, 20.988], [-0.823, 2.46, 20.998], [-9.248, 2.46, 20.999], [-2.936, 0.277, 21.791], [-11.33, 0.294, 21.823], [-7.136, 0.278, 21.792], [-5.035, 2.425, 22.633], [-0.823, 2.478, 22.658], [-9.247, 2.478, 22.658]]}}], "notes_on_the_results": {"notes": ["the search could add or remove atoms at the chemical potentials given, as if from a reservoir, and the interface energy includes what that gained; had the two crystals been their only source, with pure elements left over, the same cells would give −5.88 J/m², or less if those elements reacted in turn"]}, "run_times": ["structure search with the learned potential PET-MAD (312 atoms): 1,320 s on 16 vCPUs (Intel Xeon).", "r²SCAN relaxation in our DFT code (312 atoms): 1,191 s on 16 vCPUs (AMD EPYC).", "r²SCAN single point in our DFT code (312 atoms): 809 s on 16 vCPUs (AMD EPYC)."]}